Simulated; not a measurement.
{"formula": "Mg2Ti", "space_group": "P-3m1", "property": "magnetic ground state among collinear orders", "method": {"name": "r²SCAN", "program": "dft", "known_error": "On metals with no moment on V to Ni or in an f shell in our tests, it told rightly whether a magnet has a net moment or is an antiferromagnet in 4 of 7, gave moments to 7 of 18 that have no magnetic order, and made weak magnets' moments several times too large. Its competing phases and elements may have used any of our builds. Put on one zero, their energies agreed within 0.13 meV per atom in nine of ten, but about one magnetic run in fifty ended in another state."}, "notes": ["The moments are spins alone, and a site's is that within a sphere whose radius is about 0.4 of its atom's shortest bond."], "caution": "Some of these results are doubtful; see the notes after them.", "structure": {"cell": {"a": 3.071, "c": 14.984}, "sites": [["Mg", "2d", "1/3", "2/3", 0.0869], ["Mg", "2d", "1/3", "2/3", 0.739], ["Ti", "2d", "1/3", "2/3", 0.4281]], "relaxed_in": "r²SCAN", "starting_structure": "a calculated one from the Open Quantum Materials Database"}, "values": {"magnetic_order": "antiferromagnetic", "kind_of_order_is_decided_in_this_method": false, "net_moment_μB_per_formula_unit": 0.0, "site_moments_μB": {"Ti": [0.34, -0.34]}, "list_of_orders": [{"order": "the ground state's order (spins opposed in all of the Ti–Ti pairs at 2.78 Å)", "energy_meV_per_magnetic_atom": -1.4}, {"order": "no moments", "energy_meV_per_magnetic_atom": 0}]}, "ground_state": {"method": "r²SCAN", "program": "dft", "energy_above_hull_meV_per_atom": 55}, "notes_on_the_results": {"notes": ["By their coarse meshes of k-points, the list's energies can be several meV off.", "Learned potentials relaxed some other structures of this formula and put them higher, and DFT didn't calculate them, so one may still be lower.", "The magnetic order is undecided, since the lowest states are too close to rank with confidence. The values are for one of them. Spins are opposed in all of the Ti–Ti pairs at 2.79 Å and in none at 3.07 Å. The spins form alternating (001) layers, 2.1 to 12.8 Å apart. Only some starts reach its moments, and DFT often gives such a metal moments that the real one lacks, so this one's may not be real.", "This is the lowest state found from ten collinear starts. The list's distances and energies, per Ti, are from rougher runs with fewer k-points, on the structure relaxed from parallel spins. With the two compared states relaxed and with the full k-points, this state lies 1.0 meV per Ti below the state without moments."]}}